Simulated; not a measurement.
{"formula": "Bi3O4F", "space_group": "C2", "property": "spontaneous polarisation and its reversal", "method": {"name": "r²SCAN, by the Berry phase along a path from a relaxed non-polar structure, at 0 K", "program": "The DFT code, with our own scripts for that structure, the path, the branch and the barrier", "known_error": "In our tests on 22 ferroelectric phases, the polarisation at 0 K was typically 28% from the one measured at finite temperature and usually too high, by half or more in all five with barriers under 5 meV per atom. At worst it was 6.6 times the measured one in SrBi₂Ta₂O₉ and 3.5 times in Sn₂P₂S₆, or 1.9 and 2.3 times other published values, which we took up only after seeing those misses. No measurement tests the barrier or the field."}, "notes": ["The polarisation is the change from the reference, a non-polar structure halfway to the reversed crystal, on the one branch that the Berry phase follows over 5 points of a path from there to the crystal, which are interpolated and not relaxed. It is the charge that this route carries, and one that moves other atoms, or turns whole molecules, can give another size or the opposite sign.", "The reference was relaxed with its symmetry held, and is given with its own axes, origin and order of sites.", "The shifts of the crystal's sites run from the reference to the crystal, and are measured from the mean of the F atoms.", "Of six far references that were found, DFT was given only the two that a learned potential, PET-OMat, chose after relaxing each itself. No value here is the potential's.", "References were sought only in the crystal's primitive cell. An antipolar order that needs a larger cell wasn't tried, and could lie far lower, even below the crystal.", "Where a cation has a lone pair, as Pb, Bi and Sn can, r²SCAN can greatly overstate the polar distortion, as it did in PbTiO₃ and Sn₂P₂S₆.", "The values leave out spin–orbit coupling.", "The remaining notes are on the crystal's structure and ground state.", "With spin–orbit coupling a gap in r²SCAN is usually too narrow, so it needn't be nearer the real one than the gap without."], "caution": "Some of these results are doubtful; see the notes after them.", "values": {"spontaneous_polarisation_μC_per_cm2": 6.7, "switching_barrier_upper_bound_meV_per_atom": 0.2, "polar_well_depth_upper_bound_meV_per_atom": 0.2, "ideal_switching_field_upper_bound_MV_per_cm": null, "its_components_along_the_axes_μC_per_cm2": {"b": -6.7}, "quanta_between_branches_μC_per_cm2": {"b": 32.1}, "shifts_along_the_polarisation_Å": {"Bi1": 0.35, "Bi2": 0.36, "Bi3": 0.34, "Bi4": 0.33, "O1": 0.35, "O2": 0.34, "O3": 0.32, "O4": 0.34, "F": 0.0}, "reference_band_gap_eV": 2.96, "reference_energy_above_the_crystal_meV_per_atom": 0.2, "reference_structure": {"space_group": "C2/c", "cell": {"a": 17.565, "b": 5.649, "c": 5.762, "beta": 100.18}, "sites": [["Bi", "4e", 0, 0.7091, 0.25], ["Bi", "8f", 0.1567, 0.2093, 0.2829], ["O", "8f", 0.07, 0.4327, 0.111], ["O", "8f", 0.1013, 0.0448, 0.5485], ["F", "4c", 0.25, 0.25, 0]]}}, "structure": {"cell": {"a": 17.62, "b": 5.654, "c": 5.755, "beta": 100.12}, "sites": [["Bi", "2a", 0, 0, 0], ["Bi", "2b", 0, 0.4157, 0.5], ["Bi", "4c", 0.1565, 0.9196, 0.5368], ["Bi", "4c", 0.1569, 0.5017, 0.0297], ["O", "4c", 0.0689, 0.1409, 0.3618], ["O", "4c", 0.0705, 0.278, 0.8612], ["O", "4c", 0.0999, 0.7582, 0.7998], ["O", "4c", 0.1035, 0.6661, 0.2984], ["F", "4c", 0.248, 0.5203, 0.7403]], "relaxed_in": "r²SCAN", "starting_structure": "a calculated one from the Alexandria database"}, "ground_state": {"method": "r²SCAN", "program": "dft", "energy_above_hull_meV_per_atom": 31, "magnetic_order": "none"}, "notes_on_the_results": {"notes": ["The energy hardly changes along the path, so the calculation can't tell whether the crystal is polar at all.", "No switching field is given, since the path doesn't rise clearly above the crystal.", "The path has a gap at every point that was calculated.", "The search went on to far references, which take a large shear, or a shift of over 1.2 Å for some atom or 0.56 Å as a root mean square. Their paths' values are printed only for comparison, since a real crystal may well not switch by so long a route.", "A far one, in space group I-4m2, lies 32.8 meV per atom above the crystal. Its unrelaxed path's barrier is 41.7 meV per atom, and it carries 9.3 μC/cm².", "The remaining notes are on the crystal's structure and ground state.", "Another structure of this formula, one from the Materials Project in space group P2/c, lies 17 meV per atom below the crystal.", "Without spin–orbit coupling, a wide gap in r²SCAN of an oxide of Bi is typically within about 10% of the measured edge of absorption."]}, "run_times": {"this_property": ["r²SCAN relaxation, 4 runs (16 atoms): from 11 s (36 k-points, 10 steps) to 17 s (147 k-points, 2 steps) on 16 vCPUs, summing to 52 s.", "r²SCAN relaxation, 4 runs (16 atoms, 36 k-points): from 15 s (4 steps) to 27 s (9 steps) on 4 vCPUs, summing to 96 s.", "r²SCAN single point with band energies (16 atoms, 36 k-points, bands at 87 k-points): 17 s on 16 vCPUs (Intel Xeon).", "r²SCAN single point with band energies, 4 runs: from 5 s (8 atoms, 64 k-points, bands at 9 k-points) to 20 s (16 atoms, 36 k-points, bands at 15 k-points) on 4 vCPUs, summing to 46 s.", "r²SCAN single point with Berry-phase polarisation, 14 runs (16 atoms, 5×5×5 k-mesh): 19 to 65 s each on 4 vCPUs, summing to 10 min.", "The learned potential PET-OMat, screening of polarisation-switching paths (16 atoms, 6 paths): 25 s on 4 vCPUs (AMD EPYC).", "r²SCAN single point (8 atoms, 400 k-points): 16 s on 4 vCPUs (Intel Xeon).", "Together these used 71 vCPU-minutes."]}}